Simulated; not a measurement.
{"material": "amorphous Si₆₆B₂₇Ba₇ oxynitride with 19% N", "nominal_atomic_percent": {"B": 10.23, "Ba": 2.65, "N": 11.8, "O": 50.31, "Si": 25.01}, "how_its_cells_were_made": "The learned potential PET-MAD-S 1.6 cooled 6 melts of about 100 atoms (starting temperature 3900 to 4500 K) at 110 to 120 K/ps, with its pressure corrected to DFT's, to 45% of their starting temperature, and then to 300 K in a few ps. VASP, in r²SCAN+rVV10 without spin, then relaxed each glass's atoms and volume at 0 K. Springs kept the hot anions from pairing. So fast a quench leaves more disorder than a real glass has, and the composition may really crystallise or unmix.", "caution": "Some of these results are doubtful; see the notes after them.", "cell": "Number 1 of 6. One cell's values scatter about the glass's.", "atoms_in_the_cell": {"B": 10, "Ba": 3, "N": 12, "O": 50, "Si": 25}, "structure": {"method": "A learned potential's quench, last relaxed in r²SCAN+rVV10 by our DFT code.", "cubic_cell_side_angstrom": 11.147, "positions_angstrom": {"B": [[2.17, 4.84, 0.15], [2.16, 6.59, 4.96], [6.35, 6.44, 3.49], [8.92, 6.6, 2.85], [6.14, 10.65, 3.64], [7.89, 10.5, 5.14], [8.62, 3.45, 4.38], [4.44, 5.66, 0.39], [9.85, 8.62, 10.14], [6.18, 8.18, 8.46]], "Ba": [[3.0, 2.29, 7.15], [7.76, 4.45, 0.81], [4.24, 8.92, 5.96]], "N": [[7.71, 6.3, 3.06], [2.42, 10.73, 2.79], [1.49, 6.47, 3.67], [0.74, 3.99, 6.45], [10.61, 4.64, 9.21], [3.25, 5.64, 11.0], [7.5, 2.96, 5.17], [7.13, 2.35, 10.55], [10.39, 6.36, 7.43], [3.52, 4.53, 3.17], [10.7, 0.32, 7.24], [9.01, 11.12, 5.16]], "O": [[0.08, 2.21, 8.95], [0.19, 8.93, 6.98], [0.37, 8.93, 2.73], [5.81, 3.16, 2.76], [6.72, 9.99, 4.98], [10.97, 1.89, 5.03], [10.14, 9.51, 9.17], [1.68, 3.89, 10.36], [6.51, 8.28, 0.58], [9.71, 4.15, 4.77], [4.21, 8.97, 1.59], [6.14, 6.83, 8.0], [0.08, 0.17, 10.88], [8.98, 8.92, 11.13], [2.22, 9.91, 0.21], [3.02, 0.28, 5.55], [6.59, 9.88, 2.55], [5.6, 5.62, 0.9], [10.5, 7.61, 4.87], [9.08, 2.61, 7.35], [4.32, 3.84, 5.76], [1.56, 7.08, 6.08], [8.25, 5.92, 9.38], [5.27, 9.05, 8.09], [6.04, 4.46, 9.31], [10.37, 7.33, 10.08], [8.36, 3.01, 3.06], [8.9, 0.87, 0.79], [3.79, 2.83, 1.0], [4.25, 0.32, 0.75], [0.45, 10.62, 4.66], [11.04, 0.51, 2.27], [10.72, 2.67, 0.36], [4.74, 10.56, 3.84], [3.67, 1.85, 3.49], [0.95, 3.83, 3.69], [7.29, 8.46, 9.25], [7.56, 4.71, 7.19], [4.6, 2.18, 9.69], [1.44, 10.38, 8.85], [8.96, 0.83, 9.29], [5.59, 7.51, 3.11], [6.43, 2.39, 7.78], [5.83, 5.53, 4.35], [6.63, 0.84, 3.57], [7.05, 10.72, 10.64], [1.43, 4.87, 1.35], [10.16, 6.72, 2.48], [2.41, 1.21, 10.35], [3.48, 6.32, 5.14]], "Si": [[9.83, 6.18, 9.1], [5.75, 8.65, 1.96], [3.42, 0.34, 4.01], [10.55, 0.4, 5.5], [7.41, 9.14, 10.71], [6.91, 2.36, 3.66], [4.33, 4.97, 4.67], [0.03, 10.08, 8.08], [0.13, 7.5, 3.43], [3.3, 10.26, 1.37], [11.01, 4.77, 7.54], [4.18, 3.07, 2.58], [1.55, 10.98, 10.36], [0.75, 10.5, 3.08], [10.48, 1.07, 0.85], [11.15, 7.49, 6.35], [6.94, 5.52, 8.45], [0.06, 3.48, 4.99], [7.95, 0.92, 10.6], [3.83, 1.64, 11.04], [6.1, 2.81, 9.36], [1.87, 4.93, 2.9], [0.2, 3.33, 10.13], [7.58, 3.11, 6.86], [9.93, 1.51, 8.21]]}}, "density": {"method": "The volume that VASP's r²SCAN+rVV10 gave after the learned potential's quench.", "known_error": "It was 4% from the measured density (root mean square) in 45 oxide glasses and dense films.", "g_per_cm3": 2.63}, "thermal_conductivity": {"method": "Calculated by the harmonic theory of Allen and Feldman, in r²SCAN+rVV10 without spin, by our plane-wave PAW DFT code. That relaxed the cell's atoms again at its volume, to 0.003 eV/Å, and found its force constants by perturbation theory, at 500 eV and Γ. They were interpolated to 4×4×4 wavevectors, with the long-ranged forces of the Born charges. A mode's diffusivity sums its couplings to the others by the heat flux, and we gave that sum's delta function a Gaussian's standard deviation of 1.6 meV, which is four spacings of the lower half of the modes. The modes have Bose–Einstein statistics, and the structure is frozen at every temperature. Anharmonicity, the long free paths of sound waves, any electrons' heat and a film's interfaces are left out.", "known_error": "It usually reads low, and it failed its check on films. For about 55 bulk oxide glasses at room temperature, it gave a median 0.8 of the measured value, and 0.65 to 1.1 for eight in ten. About a quarter of those were measured as diffusivities, which we multiplied by our own heat capacities. For 19 oxide and nitride films the median was 0.8 too, but that range was 0.5 to 1.6, and it predicted the changes between one laboratory's films no better than assuming none. In–Zn and In–Ga–Zn oxides read 0.45 to 0.75, and no oxide of Hf or Zr could be checked. Other temperatures are nearly unchecked, and the cold values can be much lower still, as Si₃N₄'s was at 100 K.", "at_300_k_w_per_m_k": 0.724, "along_x_y_and_z_at_300_k_w_per_m_k": [0.771, 0.753, 0.648], "by_temperature_w_per_m_k": {"100 K": 0.35, "150 K": 0.491, "200 K": 0.592, "250 K": 0.667, "300 K": 0.724, "400 K": 0.803, "500 K": 0.854, "600 K": 0.888}}, "dielectric_response": {"method": "Perturbation theory in r²SCAN+rVV10 by our DFT code, on a shifted 2×2×2 mesh, with the ions' part from the harmonic modes at Γ. One soft mode can dominate that part in a cell.", "known_error": "These weren't themselves checked against measurements. In 356 oxide cells both constants were a median 2% above those of a method in VASP, whose static constant erred by about 25% against measured oxides. That one was 1.6 to 1.8 times too high for five of nine films with much La or Zr, and only 0.4 to 0.6 of the four highest measured constants, those of Nb₂O₅, SrTa₂O₆, LaLuO₃ and a bismuth borate.", "electronic_dielectric_constant": 2.53, "static_dielectric_constant": 5.45, "mean_born_charges_e": {"B": 2.07, "Ba": 2.62, "N": -1.93, "O": -1.71, "Si": 3.2}}, "notes_on_the_results": {"caution": ["In this cell, as last relaxed in r²SCAN+rVV10 by our DFT code, boron has only two neighbours within 2 Å at 3 of 10 sites. The learned potential's fast quench often leaves such atoms, which a real glass needn't have. In r²SCAN+rVV10, cells with them typically have a harmonic mode at 1,800 to 2,100 cm⁻¹, which cells without them lack."]}, "run_times": ["r²SCAN+rVV10 relaxation, perturbation theory with a field and Allen–Feldman sums in our DFT code (100 atoms): 438 s on 16 vCPUs (AMD EPYC)."]}